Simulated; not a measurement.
{"step": "Hf(NH3)Br4* → Hf(HBr)(NH2)Br3*", "face": "HfN(100)", "about": "Part of a network of reactions for the thermal atomic layer deposition of HfN on itself. The slab was cut from the crystal at rev-vdW-DF2's lattice (a = 4.529 Å), and is 6.9 Å thick, with its lowest 50% of atoms held and Hf and N outermost. In rev-vdW-DF2 it had the lowest surface energy of 6 endings with the film's own formula, of 6 low-index faces that aren't polar, each in its smallest cell. In rev-vdW-DF2's tests of this slab with Cl, CO and an adatom, a finer k-mesh than the energies' moved an energy of adsorption by up to 0.02 eV (1.1%), a wider cell (where the site was the same) by 0.01 eV (0.6%), and more held layers by 0.07 eV (3.0%), where the percentages are of those energies' mean size. Its low work function can bring the program's warning of density in the vacuum, but 7.5 Å more vacuum moved the energies of NH₃, NH₂ and Br by at most 0.001 eV (0.1% of their binding). Vibrations are taken on a rigid slab, so by the reduced mass the stretch of a bond to one of its N, other than H's, can be a quarter or more too low.", "method": "Plane-wave PAW DFT in our DFT code. rev-vdW-DF2 made the structures and vibrations, from starts that learned potentials proposed, and r²SCAN+rVV10, optB88-vdW and RPBE are single points on those structures. optB88-vdW is close kin to rev-vdW-DF2, so their agreement shows little, and RPBE has no dispersion, so it binds large fragments too weakly. A star marks what is adsorbed. Each fragment is alone in its cell on a clean face, where a film that grows is crowded and rough. Energies are electronic, with no zero-point energy unless they say so. The slab is Hf40N40, with its lowest 40 atoms held, in a cell of 1.03 nm² by 25 Å, with a dipole correction. Its k-mesh is 2×2 shifted for structures and 3×3 for energies, which are extrapolated from a Gaussian smearing of 0.2 eV. Each energy had a search for lower electronic states. rev-vdW-DF2's also tested for a magnet, and the other methods have spin only where it found one. Wavenumbers are with the slab held still, so by the reduced mass the stretch of a bond to one of its atoms is too low, by up to about half where that atom is much the lighter. Reactants and products are each at their lowest found, and apart, from runs that aren't among those timed here. Atoms count as bonded within 1.22 times the sum of their covalent radii plus 0.1 Å, and hollows of different stacking aren't told apart.", "search": "The learned potential PET-MAD began 18 scans and 40 guesses with the bonds half made, and refined the lowest, which it also tried at 24 other places. Another learned potential climbed from 32 copies of the lowest tops. DFT tried 1 of the lowest paths, and a lower one may exist. Moves between sites and conformers are taken to be faster than the step. One calculator jumped between all these structures, which is the likely cause of any warning on its trajectory's energy.", "known_errors": ["Against 15 barriers of small molecules on Ru, Rh, Ir and NiAl, derived from measurements (three are those of functionals that match molecular beams, one of them RPBE), the mean absolute error was 0.41 eV (46% of the mean size) in rev-vdW-DF2, 0.50 (55%) in r²SCAN+rVV10, 0.35 (39%) in optB88-vdW and 0.16 (18%) in RPBE. On average rev-vdW-DF2 put the 7 from the gas 0.56 eV (77%) too low, the 5 splittings on the surface 0.29 eV (31%) too low and the 3 recombinations 0.28 eV (22%) too high. In rev-vdW-DF2, 29 differences between them of over 0.2 eV (0.87 on average) were 58% off, and 86% had the right sign. So rev-vdW-DF2 missed our pass mark (0.2 eV and 25%, with differences under 50% off and 85% right in sign). RPBE met it. Trends between faces are barely tested. No measured case had a halogen, a precursor or a large ligand, or was on Mo or a silicide.", "In all 26 whole reactions that were checked against tabulated enthalpies (of metal halides, carbonyls and RuO₄), all four methods put the way from the gaseous precursor to the film too far uphill, by a mean 1.6 to 1.9 eV a molecule (47% to 57% of the mean size). Their spread doesn't show this error, and how it's shared among the steps is unknown.", "A random 162 steps were searched again on PET-MAD alone, about three times as hard and from another seed. In rev-vdW-DF2 its top was over 0.1 eV lower (about 14% of a typical barrier) in 24, and that much higher in 11. Only 10 of the lower ones were converged saddles that lead to the products, and those were at most 0.5 eV lower.", "As a test of the program alone, VASP made r²SCAN+rVV10 single points on the same structures for 1099 steps of smaller fragments without spin. Its barriers differed from our DFT code's by a mean 0.004 eV (0.6% of their mean size), and by at most 0.03."], "outcome": "The top is a saddle that was converged on DFT's forces, with a negative curvature along its mode. DFT relaxations from its two sides gave the structures before and after it. Those could stop at 0.05 eV/Å, so either may be a shelf and no true minimum.", "top_above_the_reactants_eV": {"rev-vdW-DF2": 1.62, "r²SCAN+rVV10": 1.75, "optB88-vdW": 1.63, "RPBE": 1.6, "range": "0.15 eV, 9% of their mean size (0.13 eV without RPBE)"}, "reaction_energy_eV": {"rev-vdW-DF2": 1.51, "r²SCAN+rVV10": 1.63, "optB88-vdW": 1.51, "RPBE": 1.48, "range": "0.15 eV, 10% of their mean size (0.12 eV without RPBE)", "signs": "agree"}, "rates": {"about": "By transition-state theory, at kT/h over the highest in free energy of the top and the two sides, with no tunnelling, diffusion or count of equivalent paths. Where two fragments meet, a constant is per site, and is to be multiplied by both coverages. The adsorbate's atoms vibrate harmonically on a rigid slab, with imaginary modes and those under 50 cm⁻¹ raised to that, which understates the entropy of what is loosely bound.", "°C": [200, 300, 400], "forward": {"rev-vdW-DF2_zero_point_change_to_the_top_eV": -0.18, "rev-vdW-DF2_prefactor_over_the_top_at_300_°C_per_s": "5.4e+12", "log10_rate_constant_per_s": {"rev-vdW-DF2": [-2.6, 0.1, 2.0], "r²SCAN+rVV10": [-4.0, -1.1, 1.0], "optB88-vdW": [-2.8, 0.0, 1.9], "RPBE": [-2.5, 0.2, 2.1], "range": [1.5, 1.3, 1.1], "range_without_RPBE": [1.4, 1.2, 1.0]}}, "backward": {"rev-vdW-DF2_zero_point_change_to_the_top_eV": -0.02, "rev-vdW-DF2_prefactor_over_the_top_at_300_°C_per_s": "3.8e+12", "log10_rate_constant_per_s": {"rev-vdW-DF2": [11.6, 11.8, 11.9], "r²SCAN+rVV10": [11.5, 11.7, 11.8], "optB88-vdW": [11.5, 11.7, 11.8], "RPBE": [11.5, 11.7, 11.8], "range": [0.1, 0.1, 0.1], "range_without_RPBE": [0.1, 0.1, 0.1]}}}, "in_rev-vdW-DF2": {"apart": {"Hf(NH3)Br4*": "Hf to 4 Hf and 1 N; Br to 1 Hf (×4)", "Hf(HBr)(NH2)Br3*": "Hf to 4 Hf and 1 N; Br to 1 Hf (×3); N to 1 Hf"}, "along_the_path": {"before": {"eV_against_the_top_on_the_structures_mesh": -0.49, "parting_N6–H8_Å": 1.06, "forming_Br5–H8_Å": 2.23, "bonded": "Hf to 4 Hf and 1 N; Br to 1 Hf (×3); N to 1 Hf"}, "top": {"eV_against_the_top_on_the_structures_mesh": 0.0, "parting_N6–H8_Å": 2.27, "forming_Br5–H8_Å": 1.45, "bonded": "Hf to 4 Hf and 1 N; Br to 1 Hf (×3); N to 1 Hf"}, "after": {"eV_against_the_top_on_the_structures_mesh": -0.05, "parting_N6–H8_Å": 3.27, "forming_Br5–H8_Å": 1.44, "bonded": "Hf to 4 Hf and 1 N; Br to 1 Hf (×3); N to 1 Hf"}}, "at_the_top": {"bonds_to_the_slab_Å": {"Hf1–N(s)": [2.15], "Hf1–Hf(s)": [3.16, 3.19, 3.2, 3.2], "Br2–Hf(s)": [2.77], "Br3–Hf(s)": [2.75], "Br4–Hf(s)": [2.75], "N6–Hf(s)": [2.31]}, "own_bonds_Å": {"Hf1–Br2": 2.69, "Hf1–Br3": 2.67, "Hf1–Br4": 2.67, "Hf1–Br5": 3.16, "Hf1–N6": 2.21, "N6–H7": 1.03, "Br5–H8": 1.45, "N6–H9": 1.03}, "bader_charge_e": -0.83, "bader_charges_e": {"Hf1": 1.81, "Br2": -0.68, "Br3": -0.66, "Br4": -0.66, "Br5": -0.16, "N6": -1.32, "H7": 0.34, "H8": 0.15, "H9": 0.34}, "work_function_eV": {"clean": 2.87, "with_it": 3.23}, "d_band_centre_of_the_bonded_atoms_when_clean_eV": 1.44, "largest_move_of_a_slab_atom_Å": 0.15, "wavenumbers_cm-1": "180i 38 43 46 55 62 63 78 88 117 127 129 144 162 168 187 190 255 347 449 538 671 704 1473 2322 3312 3392", "structure_Å": "Hf1 0.00 0.00 2.20; Br2 2.36 -1.17 2.74; Br3 -1.24 -2.31 2.70; Br4 1.09 2.38 2.70; Br5 -0.39 0.19 5.32; N6 -1.98 0.98 2.31; H7 -2.80 0.46 2.64; H8 -1.46 0.73 4.50; H9 -2.06 1.95 2.65; Hf(s) 1.04 2.05 -0.03; Hf(s) 2.06 -1.03 -0.01; Hf(s) -2.04 1.02 0.00; Hf(s) -1.02 -2.06 -0.03; N(s) 0.00 0.00 0.05"}}, "run_times": ["a search for a fragment's poses with the learned potential PET-MAD (89 atoms): 428 s on 16 vCPUs (AMD EPYC).", "a search for a step's saddles with the learned potential PET-MAD (89 atoms): 1,748 s on 16 vCPUs (AMD EPYC).", "rev-vdW-DF2 search for a saddle and its ends in our DFT code, with the learned potential PET-MAD choosing the steps (89 atoms): 1,011 s on 16 vCPUs (Intel Xeon).", "rev-vdW-DF2 relaxation of a slab in our DFT code (80 atoms): 41 s on 16 vCPUs (AMD EPYC).", "rev-vdW-DF2 single point on a slab in our DFT code, with a search for lower electronic states, 3 runs (80 to 89 atoms): 50 to 641 s each on 16 vCPUs (AMD EPYC, Intel Xeon).", "r²SCAN+rVV10 single point on a slab in our DFT code, with a search for lower electronic states, 2 runs (80 to 89 atoms): 185 to 217 s each on 16 vCPUs (AMD EPYC).", "optB88-vdW single point on a slab in our DFT code, with a search for lower electronic states, 2 runs (80 to 89 atoms): 68 to 76 s each on 16 vCPUs (AMD EPYC).", "RPBE single point on a slab in our DFT code, with a search for lower electronic states, 2 runs (80 to 89 atoms): 60 to 70 s each on 16 vCPUs (AMD EPYC).", "searches for saddles and their ends with a learned potential, and not DFT (89 atoms): 20 s on one shared H100.", "rev-vdW-DF2 force constants of an adsorbate by finite differences in our DFT code, 2 runs (89 atoms): 530 to 1,498 s each on 16 vCPUs (AMD EPYC, Intel Xeon)."]}